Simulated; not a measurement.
{"material": "TiOs on β-Ga₂O₃(100)", "family": "contacts to zinc oxide and gallium oxide", "design": {"semiconductor": "beta-Ga2O3", "face": "(100)", "contact": "TiOs"}, "name": "TiOs on β-Ga₂O₃(100)", "semiconductor": "beta-Ga2O3", "semiconductor_face": "(100)", "contact": "TiOs", "contact_structure": "relaxed from COD 1537945", "contact_space_group": "Pm-3m", "spin": "none, so any magnetic order is left out", "terminating_element": null, "segregated_element": null, "method": "Periodic cells of alternating semiconductor and contact, each with two interfaces and its own orientation of the contact, which takes the strain. The learned potential PET-MAD chose each cell's endings and arrangement. The DFT code then relaxed all but the semiconductor's middle in r²SCAN (PAW, 480 eV). A barrier joins r²SCAN's Fermi level to the bulk's HSE06 band edges through the electrostatic potential in that middle. It and the interface energy are means of the cell's two interfaces. The interface energy is against the bulk semiconductor and the strained contact, whose strain energy is the learned potential's, at the chemical potentials given, which are in the middle of any range that is left free, and against the pure element for any added atoms. That with no reservoir has each cell at the potentials that favour it least, of those that the two crystals allow. A relaxation has settled once its forces are under 0.12 eV/Å and the next step promises under 0.03 eV, or once they are under 0.35 eV/Å and two steps have gained under 0.03 eV.", "check_against_measurements": {"summary": "This method failed its comparison with measurements on such contacts. Against published electron barriers of 28 contacts on ZnO and β-Ga₂O₃, it was 0.57 eV off (root mean square), and 0.28 eV too low on average. The difference between two contacts was 0.75 eV off, which is worse than the 0.25 eV of predicting none, as it makes barriers vary with the metal far more than measured ones do. Compounds and interface energies are unchecked. That comparison came before the search was made to favour stoichiometric faces, and a rerun of most of its cases was still worse than predicting none. The calculated gaps of ZnO and β-Ga₂O₃ are only 2.50 and 4.19 eV, against a measured 3.35 (as quoted in Allen's thesis, University of Canterbury, 2008) and 4.88 (as quoted by Mock et al., Physical Review B 96, 245205, 2017), so hole barriers are probably too low. So these values are this method's, and aren't known to be a real contact's.", "properties": {}}, "notes": ["every interface is clean and at 0 K; the search lets the outer 3 to 4 Å of each crystal mix, which for a reactive metal can take up most or all of the contact, as that may be only 11 Å thick", "the search is short and can miss the lowest arrangement, and the barriers have no image lowering or band bending", "the k-mesh is shifted to leave out the zone's centre, so states at a band's very edge aren't sampled; a negative barrier means that the Fermi level lies in the band, and its size is rough", "in choosing the cells, any more or less O than a stoichiometric face has was priced at whichever end of the semiconductor's range of chemical potentials favours it least"], "caution": "Some of these results are doubtful; see the notes after them.", "electron_barrier_eV": 0.01, "hole_barrier_eV": 4.17, "hse06_band_gap_eV": 4.19, "interface_energy_J_per_m2": -1.42, "interface_energy_with_no_reservoir_J_per_m2": 0.89, "values_are": "means over the cells", "cells_without_a_result": 0, "barrier_standard_error_eV": 0.27, "barrier_standard_error_is": "from the 0.27 eV by which such a contact's cells usually scatter", "chemical_potentials_against_the_elements_eV": {"Ga": -2.61, "O": -1.74, "Ti": -0.81, "Os": -0.81}, "cells": [{"contact_face": "(100)", "contact_strains_percent": [-1.4, -5.7], "area_angstrom2": 35.3, "formula": "Ga31O50Os16Ti21", "electron_barrier_eV": 0.01, "hole_barrier_eV": 4.17, "interface_energy_J_per_m2": -1.42, "rough_electron_barriers_at_the_semiconductors_upper_and_lower_faces_from_the_field_in_its_middle_eV": [-0.15, 0.17], "k_mesh": [6, 4, 1], "largest_force_eV_per_angstrom": 0.152, "relaxation_settled": true, "thickest_mixed_layer_angstrom": 2.4, "contact_atoms": 37, "contact_atoms_over_3.6_angstrom_from_the_semiconductors": 21, "structure_from_the_learned_potential": {"lattice_angstrom": [[0.0, 5.808, 0.0], [-6.077, 0.0, 0.0], [-1.404, -1.431, 39.007]], "species": ["Ti", "Ti", "Ti", "Ti", "Os", "Os", "Os", "Os", "Ga", "Ti", "Ti", "Ti", "O", "O", "O", "O", "O", "Ga", "Ti", "Ga", "Ga", "O", "O", "O", "O", "Ga", "Ga", "Ga", "Ga", "O", "O", "O", "O", "O", "O", "O", "O", "Ga", "Ga", "Ga", "Ga", "O", "O", "O", "O", "Ga", "Ga", "Ga", "Ga", "O", "O", "O", "O", "O", "O", "O", "O", "Ga", "Ga", "Ga", "Ga", "O", "O", "O", "O", "Ga", "Ga", "Ga", "Ga", "O", "O", "O", "O", "O", "O", "O", "O", "Ga", "Ga", "Ga", "Ga", "O", "O", "O", "O", "Ga", "Ga", "Ga", "O", "O", "O", "O", "Ti", "O", "Ti", "Ti", "Ti", "Ti", "Os", "Os", "Os", "Os", "Ti", "Ti", "Ti", "Ti", "Os", "Os", "Os", "Os", "Ti", "Ti", "Ti", "Ti", "Os", "Os", "Os", "Os"], "cartesian_positions_angstrom": [[-1.63, 4.346, -16.346], [-4.668, 1.438, -16.346], [-4.667, 4.349, -16.335], [-1.63, 1.44, -16.335], [-0.135, 2.87, -14.861], [-3.117, 0.01, -14.825], [-3.162, 2.896, -14.623], [-0.108, -0.021, -14.608], [-4.651, 4.359, -13.245], [-4.662, 1.39, -13.076], [-1.626, 4.391, -13.023], [-1.699, 1.495, -13.013], [-0.181, 2.747, -12.716], [-3.037, 0.08, -12.655], [-1.248, 4.53, -11.059], [-4.578, 4.137, -11.032], [-4.688, 1.503, -10.998], [-3.107, 2.762, -10.853], [-0.244, 2.89, -10.764], [-1.412, 0.397, -10.136], [-4.516, 5.708, -9.976], [-2.942, 0.047, -9.07], [-6.043, 0.014, -8.973], [-3.089, 2.924, -8.928], [-0.056, 2.907, -8.87], [-4.584, 2.925, -7.815], [-1.597, 2.958, -7.804], [-3.022, 5.77, -7.066], [-6.078, 5.751, -7.043], [-4.543, 4.555, -7.024], [-1.528, 4.55, -6.956], [-1.533, 1.351, -6.907], [-4.55, 1.337, -6.905], [-3.042, 0.156, -5.076], [0.001, 0.154, -5.078], [-3.038, 2.77, -4.931], [0.0, 2.77, -4.931], [-1.519, 1.561, -4.864], [-4.557, 1.561, -4.864], [-3.038, 4.38, -4.054], [0.0, 4.38, -4.054], [-1.519, 4.423, -3.02], [-4.557, 4.423, -3.02], [-1.519, 1.426, -2.931], [-4.557, 1.426, -2.931], [0.0, 1.469, -1.897], [-3.038, 1.469, -1.897], [-1.519, 4.288, -1.087], [-4.557, 4.288, -1.087], [0.0, 3.079, -1.02], [-3.038, 3.079, -1.02], [0.0, 5.69, -0.913], [-3.038, 5.69, -0.913], [-1.519, 4.504, 0.913], [-4.557, 4.504, 0.913], [-1.519, 1.308, 1.02], [-4.557, 1.308, 1.02], [0.0, 0.099, 1.087], [-3.038, 0.099, 1.087], [-1.519, 2.918, 1.897], [-4.557, 2.918, 1.897], [0.0, 2.961, 2.931], [-3.038, 2.961, 2.931], [0.0, 5.772, 3.02], [-3.038, 5.772, 3.02], [-4.557, 0.006, 4.054], [-1.519, 0.006, 4.054], [0.0, 2.826, 4.864], [-3.038, 2.826, 4.864], [-4.557, 1.616, 4.931], [-1.519, 1.616, 4.931], [-4.557, 4.239, 5.076], [-1.518, 4.24, 5.081], [-6.067, 3.048, 6.924], [-3.049, 3.048, 6.923], [-3.047, 5.673, 7.05], [-6.069, 5.673, 7.051], [-1.52, 4.466, 7.019], [-4.559, 4.457, 7.021], [-3.042, 1.479, 7.916], [-6.069, 1.479, 7.916], [-1.52, 4.329, 8.967], [-1.518, 1.491, 8.99], [-4.558, 4.334, 9.0], [-4.556, 1.49, 9.043], [-0.012, 4.37, 9.957], [-3.028, 4.371, 9.958], [-4.553, 1.471, 10.985], [-0.038, 0.088, 11.008], [-2.994, 0.089, 11.011], [-0.036, 2.851, 11.029], [-3.0, 2.852, 11.032], [-1.516, 1.472, 11.022], [-1.517, 4.373, 12.818], [-0.012, 5.827, 13.106], [-3.016, 5.829, 13.112], [-0.018, 2.915, 13.118], [-3.015, 2.92, 13.12], [-4.552, 4.37, 14.698], [-1.513, 1.467, 14.72], [-4.552, 1.466, 14.786], [-1.514, 4.371, 14.9], [-3.045, 2.91, 16.374], [-6.058, 5.83, 16.374], [-3.046, 5.831, 16.375], [-6.058, 2.908, 16.375], [-1.513, 4.366, 17.94], [-4.551, 4.366, 17.938], [-1.513, 1.463, 17.939], [-4.551, 1.462, 17.956], [-6.071, 2.916, 19.523], [-3.031, 2.917, 19.522], [-6.072, 5.818, 19.521], [-3.032, 5.819, 19.522], [-1.511, 4.363, 21.115], [-4.554, 4.363, 21.107], [-1.511, 1.462, 21.109], [-4.554, 1.463, 21.122]]}, "structure_relaxed_in_r2scan": {"lattice_angstrom": [[0.0, 5.808, 0.0], [-6.077, 0.0, 0.0], [-1.424, -1.464, 38.79]], "species": ["Ti", "Ti", "Ti", "Ti", "Os", "Os", "Os", "Os", "Ga", "Ti", "Ti", "Ti", "O", "O", "O", "O", "O", "Ga", "Ti", "Ga", "Ga", "O", "O", "O", "O", "Ga", "Ga", "Ga", "Ga", "O", "O", "O", "O", "O", "O", "O", "O", "Ga", "Ga", "Ga", "Ga", "O", "O", "O", "O", "Ga", "Ga", "Ga", "Ga", "O", "O", "O", "O", "O", "O", "O", "O", "Ga", "Ga", "Ga", "Ga", "O", "O", "O", "O", "Ga", "Ga", "Ga", "Ga", "O", "O", "O", "O", "O", "O", "O", "O", "Ga", "Ga", "Ga", "Ga", "O", "O", "O", "O", "Ga", "Ga", "Ga", "O", "O", "O", "O", "Ti", "O", "Ti", "Ti", "Ti", "Ti", "Os", "Os", "Os", "Os", "Ti", "Ti", "Ti", "Ti", "Os", "Os", "Os", "Os", "Ti", "Ti", "Ti", "Ti", "Os", "Os", "Os", "Os"], "cartesian_positions_angstrom": [[-1.609, 4.375, -16.282], [-4.655, 1.473, -16.286], [-4.654, 4.378, -16.286], [-1.609, 1.475, -16.286], [-0.12, 2.896, -14.807], [-3.097, 0.041, -14.808], [-3.155, 2.935, -14.618], [-0.08, 0.009, -14.612], [-4.624, 4.399, -13.195], [-4.623, 1.411, -13.055], [-1.61, 4.473, -12.983], [-1.743, 1.574, -12.946], [-0.099, 2.737, -12.695], [-3.05, 0.061, -12.651], [-1.254, 4.565, -11.021], [-4.582, 4.138, -11.024], [-4.715, 1.491, -10.954], [-3.142, 2.75, -10.846], [-0.3, 2.891, -10.764], [-1.376, 0.417, -10.116], [-4.513, 5.701, -9.973], [-2.946, 0.053, -9.027], [-6.016, 0.01, -8.916], [-3.097, 2.924, -8.894], [-0.071, 2.915, -8.829], [-4.6, 2.933, -7.819], [-1.603, 2.965, -7.796], [-3.028, 5.768, -7.071], [-6.074, 5.74, -7.027], [-4.541, 4.541, -6.953], [-1.534, 4.548, -6.908], [-1.539, 1.356, -6.868], [-4.552, 1.348, -6.865], [-3.042, 0.167, -5.028], [-0.003, 0.163, -5.033], [-3.038, 2.77, -4.931], [0.0, 2.77, -4.931], [-1.519, 1.561, -4.864], [-4.557, 1.561, -4.864], [-3.038, 4.38, -4.054], [0.0, 4.38, -4.054], [-1.519, 4.423, -3.02], [-4.557, 4.423, -3.02], [-1.519, 1.426, -2.931], [-4.557, 1.426, -2.931], [0.0, 1.469, -1.897], [-3.038, 1.469, -1.897], [-1.519, 4.288, -1.087], [-4.557, 4.288, -1.087], [0.0, 3.079, -1.02], [-3.038, 3.079, -1.02], [0.0, 5.69, -0.913], [-3.038, 5.69, -0.913], [-1.519, 4.504, 0.913], [-4.557, 4.504, 0.913], [-1.519, 1.308, 1.02], [-4.557, 1.308, 1.02], [0.0, 0.099, 1.087], [-3.038, 0.099, 1.087], [-1.519, 2.918, 1.897], [-4.557, 2.918, 1.897], [0.0, 2.961, 2.931], [-3.038, 2.961, 2.931], [0.0, 5.772, 3.02], [-3.038, 5.772, 3.02], [-4.557, 0.006, 4.054], [-1.519, 0.006, 4.054], [0.0, 2.826, 4.864], [-3.038, 2.826, 4.864], [-4.557, 1.616, 4.931], [-1.519, 1.616, 4.931], [-4.557, 4.228, 5.036], [-1.519, 4.228, 5.034], [-6.077, 3.049, 6.878], [-3.038, 3.049, 6.878], [-3.035, 5.671, 6.982], [-6.08, 5.672, 6.982], [-1.519, 4.459, 7.017], [-4.558, 4.466, 7.01], [-3.005, 1.468, 7.896], [-6.109, 1.468, 7.896], [-1.519, 4.344, 8.967], [-1.519, 1.49, 8.962], [-4.557, 4.333, 8.941], [-4.557, 1.486, 8.915], [0.007, 4.362, 9.957], [-3.044, 4.362, 9.957], [-4.557, 1.464, 10.825], [0.067, 0.104, 10.981], [-3.105, 0.104, 10.981], [0.068, 2.819, 10.992], [-3.106, 2.819, 10.992], [-1.518, 1.463, 11.212], [-1.519, 4.365, 12.649], [-0.044, 5.792, 13.03], [-2.994, 5.791, 13.03], [-0.044, 2.938, 13.034], [-2.994, 2.938, 13.034], [-4.557, 4.366, 14.608], [-1.519, 1.461, 14.57], [-4.557, 1.461, 14.558], [-1.519, 4.365, 14.768], [-3.05, 2.904, 16.203], [-6.063, 5.826, 16.203], [-3.05, 5.826, 16.203], [-6.063, 2.904, 16.203], [-1.518, 4.365, 17.787], [-4.556, 4.365, 17.78], [-1.518, 1.461, 17.777], [-4.557, 1.461, 17.797], [-6.076, 2.914, 19.356], [-3.037, 2.915, 19.354], [-6.077, 5.816, 19.354], [-3.037, 5.816, 19.356], [-1.522, 4.366, 20.937], [-4.558, 4.365, 20.924], [-1.517, 1.463, 20.918], [-4.555, 1.461, 20.941]]}}], "notes_on_the_results": {"notes": ["in cell 1 one or more of the contact's atoms have at least four O neighbours, as in their oxide, which the mixed layer's thickness can miss; the barrier is that of this reacted interface", "in cell 1 the two interfaces together hold much more O than the semiconductor's formula gives, as the search could add and remove atoms; a real contact with less O to draw on could have another barrier", "at electron barriers under 0.31 eV the Fermi level is inside r²SCAN's own conduction band, whose electrons may hold the barrier up", "in its cell the two crystals have mixed, so the interface isn't abrupt: the barrier there is that of the mixed layer found, and not of the contact's own crystal and face, and the interface energy includes the heat of that reaction, as far as this thin cell and short search let it go", "the search could add or remove atoms at the chemical potentials given, as if from a reservoir, and the interface energy includes what that gained; had the two crystals been their only source, with pure elements left over, the same cells would give 0.89 J/m², or less if those elements reacted in turn", "the valence edge is the highest level on the k-mesh, without spin–orbit coupling, so the gap and the hole barrier may be a little over this method's converged values"]}, "run_times": ["structure search with the learned potential PET-MAD, 2 runs (118 to 174 atoms): 420 to 543 s each on 16 vCPUs (AMD EPYC).", "r²SCAN relaxation (118 atoms): 246 s on 16 vCPUs (AMD EPYC).", "r²SCAN single point (118 atoms): 524 s on 16 vCPUs (Intel Xeon)."]}